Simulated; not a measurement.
{"formula": "C18H12N6O4Zn", "space_group": "C2", "property": "band gap under pressure", "method": {"name": "r²SCAN+rVV10, from cells of slightly less and more volume with the shape and atoms relaxed, at 0 K", "program": "dft", "known_error": "In our tests of r²SCAN on nine mostly stiff crystals without moments, the gap's dE/d ln V was on average 1.0 eV from the measured one and its dE/dP 7 meV per GPa, though a soft crystal's error per GPa can be many times that."}, "notes": ["Its molecules, chains or layers are only weakly bound to one another, so the modulus, and any slope per GPa, is rough.", "The remaining notes are on the crystal's structure and ground state.", "The gap in r²SCAN+rVV10 is typically 20 to 30% too narrow, by our tests."], "caution": "Some of these results are doubtful; see the notes after them.", "values": {"gap_slope_with_pressure_meV_per_GPa": -155, "gap_slope_with_log_volume_eV": 2.4, "least_direct_gap_slope_with_log_volume_eV": 2.27, "hydrostatic_bulk_modulus_GPa": 15.5}, "structure": {"cell": {"a": 13.06, "b": 7.882, "c": 8.172, "beta": 94.35}, "sites": [["Zn", "2a", 0, -0.001, 0], ["C", "4c", 0.0907, 0.2446, 0.2424], ["C", "4c", 0.0887, 0.8967, 0.7168], ["C", "4c", 0.1166, 0.5906, 0.6458], ["C", "4c", 0.1183, 0.7614, 0.6012], ["C", "4c", 0.1314, 0.4655, 0.5309], ["C", "4c", 0.1404, 0.8066, 0.4428], ["C", "4c", 0.1469, 0.5144, 0.3709], ["C", "4c", 0.1545, 0.6835, 0.326], ["C", "4c", 0.1964, 0.3883, 0.1051], ["O", "4c", 0.0603, 0.8422, 0.8549], ["O", "4c", 0.0907, 0.0477, 0.6753], ["N", "4c", 0.1036, 0.1636, 0.1051], ["N", "4c", 0.148, 0.3874, 0.2479], ["N", "4c", 0.1714, 0.2539, 0.0174], ["H", "4c", 0.0385, 0.2057, 0.3318], ["H", "4c", 0.1013, 0.5569, 0.7701], ["H", "4c", 0.13, 0.3324, 0.5646], ["H", "4c", 0.1422, 0.9398, 0.4114], ["H", "4c", 0.1674, 0.7179, 0.2008], ["H", "4c", 0.2483, 0.4878, 0.0736]], "relaxed_in": "r²SCAN+rVV10", "starting_structure": "a measured one from the Crystallography Open Database"}, "ground_state": {"method": "r²SCAN+rVV10", "program": "dft", "energy_above_hull_meV_per_atom": 240, "band_gap_eV": 3.62, "magnetic_order": "none"}, "notes_on_the_results": {"notes": ["With 2% less and more volume (steps of 0.02 in ln V), and the shape and atoms relaxed, the pressure changes by +0.33 and −0.29 GPa, which is a bulk modulus of 15.5 GPa. Each 1% of volume changes a by 0.78%, b by −0.24% and c by 0.41%, and the angles too.", "The r²SCAN+rVV10 gap changes by −49 meV when squeezed and by +47 meV when stretched, so dE/d ln V is 2.40 eV and dE/dP is −154.8 meV per GPa.", "The least direct gap changes by −48 meV when squeezed and by +43 meV when stretched, so its dE/d ln V is 2.27 eV and its dE/dP is −146.4 meV per GPa.", "Its elastic constants didn't settle whether the structure is mechanically stable, and these results are for it with its symmetry kept.", "The remaining notes are on the crystal's structure and ground state.", "Its volume ends 5% smaller than in the measured structure from which it began. The calculation leaves out thermal and zero-point expansion."]}, "run_times": {"this_property": ["r²SCAN+rVV10 relaxation in a fixed cell, 9 runs (41 atoms, 90 k-points): from 24 s (1 step) to 88 s (8 steps) on 16 vCPUs (AMD EPYC), summing to 9.4 min.", "r²SCAN+rVV10 single point with band energies, 3 runs (41 atoms, 24 k-points): from 15 s (bands at 34 k-points) to 22 s (bands at 48 k-points) on 16 vCPUs (AMD EPYC), summing to 54 s.", "Together these used 2.7 vCPU-hours."]}}